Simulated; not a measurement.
{"formula": "Zr3Ni2RhAl3", "space_group": "P-62m", "property": "orbital make-up of the electronic states", "method": {"name": "r²SCAN, with Löwdin's projections of the states", "program": "our DFT code", "known_error": "In our tests on 61 crystals, our DFT code and VASP agreed within 0.05 eV on a centre and 1 point on a share nine times in ten, but another choice of orbitals often changes a share by 10 to 60% of itself, and typically moves a centre by 0.1 eV, or by 0.3 for an early metal's d and 0.7 for a metal's p."}, "notes": ["Our DFT code projects the states on free atoms' orbitals, made orthogonal by Löwdin's method, and our own script averages over energy, so counts and shares are approximate.", "A shell's centre is the mean energy of the middle 80% of its filled states, over all its element's atoms, and its marks are the means around their 10% and 90% points. Its count includes its share of the bonds, so a formally empty shell has one too.", "Energies are from the Fermi level, and states are counted down to −12 eV, or −17 for Zr 4d and Al 3p. A shell may have gaps between its marks, so its centre is a mean and needn't be a level. Weight in a distant band can pull a mark far out, and the centre too.", "Densities of states are of both spins, and are converged to about 5%, except beside narrow peaks and in dips. Those at the Fermi level are averaged over about 0.1 eV, so beside a steep edge they take in its tail.", "The rest of the states lies in shells that aren't named, such as most elements' outer s, or in no orbital, as between the atoms. Most metals' empty p shells aren't projected on, so their neighbours' counts and shares take in part of that weight."], "structure": {"cell": {"a": 6.872, "c": 3.602}, "sites": [["Zr", "3f", 0.4144, 0, 0], ["Ni", "2d", "1/3", "2/3", 0.5], ["Rh", "1a", 0, 0, 0], ["Al", "3g", 0.7445, 0, 0.5]], "relaxed_in": "r²SCAN", "starting_structure": "a calculated one from the Open Quantum Materials Database"}, "values": {"filled_shells": {"Zr 4d": {"electrons_per_atom": 3.0, "centre_eV": -2.26, "lower_mark_eV": -4.9, "upper_mark_eV": -0.4}, "Ni 3d": {"electrons_per_atom": 8.8, "centre_eV": -2.34, "lower_mark_eV": -3.1, "upper_mark_eV": -1.3}, "Rh 4d": {"electrons_per_atom": 8.5, "centre_eV": -3.09, "lower_mark_eV": -4.8, "upper_mark_eV": -1.4}, "Al 3p": {"electrons_per_atom": 2.3, "centre_eV": -2.86, "lower_mark_eV": -5.8, "upper_mark_eV": -0.4}}, "states_at_the_fermi_level_per_eV_per_atom": 0.57, "mean_states_per_eV_per_atom_in_ranges_from_the_fermi_level": {"−1.5 to 0 eV": 0.7, "−0.3 to 0 eV": 0.64, "0 to 0.3 eV": 0.59, "0 to 1.5 eV": 0.64}, "shares_at_the_fermi_level_percent": {"Zr 4d": 46, "Al 3p": 20, "Ni 3d": 16, "Rh 4d": 6, "the rest": 11}, "states_at_the_fermi_level_per_eV_per_atom_of_its_element": {"Zr 4d": 0.8, "Ni 3d": 0.41, "Rh 4d": 0.31, "Al 3p": 0.35}}, "ground_state": {"method": "r²SCAN", "program": "our DFT code", "energy_above_hull_meV_per_atom": 24, "magnetic_order": "none"}, "notes_on_the_results": {"notes": ["Within 1.5 eV of the Fermi level the density of states, per eV and atom and averaged over about 0.1 eV, is highest (1.21) at +1.25 eV. Within 1.5 eV of the Fermi level it is lowest (0.36) at +0.90 eV."]}, "run_times": {"this_property": ["Our DFT code, r²SCAN single point with density of states (9 atoms, 360 k-points, 2,178-point k-mesh for the density of states): 61 s on 4 vCPUs (AMD EPYC)."]}}